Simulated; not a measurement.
{"series": "on hydroxylated α-Al₂O₃(0001), with 15.3 bridging OH per nm²: SiCl₄ loses one Cl after another, the first as it arrives from the gas", "what_changes": "the number of ligands already lost", "about": "These values are gathered from the members' own records, and the series may have further members that aren't given here. A pair of members is compared in the methods that have both. The methods disagree on it if two put it in opposite orders, each by more than any stated margin, and it's otherwise too close to tell if one is within that margin. Signs are counted likewise. A percentage is null where the mean size is within the margin. Agreement between methods doesn't show that they're right.", "quantities": [{"quantity": "the barrier from the lowest earlier minimum on the surface to the saddle, in eV", "methods_and_checks": ["Plane-wave PAW DFT on slabs in the DFT code, with no zero-point terms. A learned potential proposed the structures, r²SCAN+rVV10 converged them, and any other method is a single point on those. This sort of step missed our check against measurements. Against 4 measured apparent activation energies, of silanes with silica's OH and of water with Al–CH₃, with zero-point terms added, r²SCAN+rVV10 was off by 0.27 eV on average (31% of their mean size), and too low in 2. On the same structures the error was 0.26 eV (30%) in HSE06-D3(BJ), 0.28 eV (33%) in rev-vdW-DF2, 0.48 eV (56%) in RPBE. Of 5 differences over 0.3 eV between those cases, r²SCAN+rVV10 had the right sign in 3, and was off by 0.45 eV (55%) on average. One reference was measured in supercritical CO₂, and one is our slope through two measured rates. No barrier of a metal precursor, or on a nitride, was checked. As a rough test of energies, one molecule's ligand exchanges in r²SCAN+rVV10 released this share of a whole cycle's measured heat, which includes the film's condensation: 72% for Al₂O₃. RPBE has no dispersion term, so can put a state that dispersion binds, as it does a large adsorbed molecule, far too high. The methods' agreement is therefore also counted without it."], "members": [{"member": "0", "r²SCAN+rVV10": 0.8, "HSE06-D3(BJ)": 0.77, "rev-vdW-DF2": 0.76, "RPBE": 1.18, "ωB97M-V": 0.8}, {"member": "1", "r²SCAN+rVV10": 0.65, "HSE06-D3(BJ)": 0.61, "rev-vdW-DF2": 0.58, "RPBE": 0.88, "ωB97M-V": 0.76}], "agreement": {"margin": 0.03, "all methods but RPBE": {"on_each_member's_sign": {"agree": 2, "disagree": 0}, "on_each_pair's_order": {"agree": 1, "disagree": 0}}, "all methods": {"on_each_member's_sign": {"agree": 2, "disagree": 0}, "on_each_pair's_order": {"agree": 1, "disagree": 0}}, "HSE06-D3(BJ) against r²SCAN+rVV10": {"on_each_member's_sign": {"agree": 2, "disagree": 0}, "on_each_pair's_order": {"agree": 1, "disagree": 0}, "mean_difference": -0.035, "mean_absolute_difference_as_percent_of_the_mean_size": 4.8, "mean_absolute_difference_in_changes_between_members_as_percent_of_their_mean_size": 6.7}, "rev-vdW-DF2 against r²SCAN+rVV10": {"on_each_member's_sign": {"agree": 2, "disagree": 0}, "on_each_pair's_order": {"agree": 1, "disagree": 0}, "mean_difference": -0.055, "mean_absolute_difference_as_percent_of_the_mean_size": 7.6, "mean_absolute_difference_in_changes_between_members_as_percent_of_their_mean_size": 20.0}, "ωB97M-V against r²SCAN+rVV10": {"on_each_member's_sign": {"agree": 2, "disagree": 0}, "on_each_pair's_order": {"agree": 1, "disagree": 0}, "mean_difference": 0.055, "mean_absolute_difference_as_percent_of_the_mean_size": 7.6, "mean_absolute_difference_in_changes_between_members_as_percent_of_their_mean_size": 73.3}, "RPBE against r²SCAN+rVV10": {"on_each_member's_sign": {"agree": 2, "disagree": 0}, "on_each_pair's_order": {"agree": 1, "disagree": 0}, "mean_difference": 0.305, "mean_absolute_difference_as_percent_of_the_mean_size": 42.1, "mean_absolute_difference_in_changes_between_members_as_percent_of_their_mean_size": 100.0}}}, {"quantity": "the largest rise on the whole way from the reactants to the products, any desorption included, in eV", "methods_and_checks": ["Plane-wave PAW DFT on slabs in the DFT code, with no zero-point terms. A learned potential proposed the structures, r²SCAN+rVV10 converged them, and any other method is a single point on those. This sort of step missed our check against measurements. Against 4 measured apparent activation energies, of silanes with silica's OH and of water with Al–CH₃, with zero-point terms added, r²SCAN+rVV10 was off by 0.27 eV on average (31% of their mean size), and too low in 2. On the same structures the error was 0.26 eV (30%) in HSE06-D3(BJ), 0.28 eV (33%) in rev-vdW-DF2, 0.48 eV (56%) in RPBE. Of 5 differences over 0.3 eV between those cases, r²SCAN+rVV10 had the right sign in 3, and was off by 0.45 eV (55%) on average. One reference was measured in supercritical CO₂, and one is our slope through two measured rates. No barrier of a metal precursor, or on a nitride, was checked. As a rough test of energies, one molecule's ligand exchanges in r²SCAN+rVV10 released this share of a whole cycle's measured heat, which includes the film's condensation: 72% for Al₂O₃. RPBE has no dispersion term, so can put a state that dispersion binds, as it does a large adsorbed molecule, far too high. The methods' agreement is therefore also counted without it."], "members": [{"member": "0", "r²SCAN+rVV10": 0.8, "HSE06-D3(BJ)": 0.77, "rev-vdW-DF2": 0.76, "RPBE": 1.4, "ωB97M-V": 0.8}, {"member": "1", "r²SCAN+rVV10": 0.91, "HSE06-D3(BJ)": 0.84, "rev-vdW-DF2": 0.8, "RPBE": 0.88, "ωB97M-V": 0.88}], "agreement": {"margin": 0.03, "all methods but RPBE": {"on_each_member's_sign": {"agree": 2, "disagree": 0}, "on_each_pair's_order": {"agree": 1, "disagree": 0}}, "all methods": {"on_each_member's_sign": {"agree": 2, "disagree": 0}, "on_each_pair's_order": {"agree": 0, "disagree": 1}}, "HSE06-D3(BJ) against r²SCAN+rVV10": {"on_each_member's_sign": {"agree": 2, "disagree": 0}, "on_each_pair's_order": {"agree": 1, "disagree": 0}, "mean_difference": -0.05, "mean_absolute_difference_as_percent_of_the_mean_size": 5.8, "mean_absolute_difference_in_changes_between_members_as_percent_of_their_mean_size": 36.4}, "rev-vdW-DF2 against r²SCAN+rVV10": {"on_each_member's_sign": {"agree": 2, "disagree": 0}, "on_each_pair's_order": {"agree": 1, "disagree": 0}, "mean_difference": -0.075, "mean_absolute_difference_as_percent_of_the_mean_size": 8.8, "mean_absolute_difference_in_changes_between_members_as_percent_of_their_mean_size": 63.6}, "ωB97M-V against r²SCAN+rVV10": {"on_each_member's_sign": {"agree": 2, "disagree": 0}, "on_each_pair's_order": {"agree": 1, "disagree": 0}, "mean_difference": -0.015, "mean_absolute_difference_as_percent_of_the_mean_size": 1.8, "mean_absolute_difference_in_changes_between_members_as_percent_of_their_mean_size": 27.3}, "RPBE against r²SCAN+rVV10": {"on_each_member's_sign": {"agree": 2, "disagree": 0}, "on_each_pair's_order": {"agree": 0, "disagree": 1}, "mean_difference": 0.285, "mean_absolute_difference_as_percent_of_the_mean_size": 36.8, "mean_absolute_difference_in_changes_between_members_as_percent_of_their_mean_size": 572.7}}}, {"quantity": "the reaction energy, in eV", "methods_and_checks": ["Plane-wave PAW DFT on slabs in the DFT code, with no zero-point terms. A learned potential proposed the structures, r²SCAN+rVV10 converged them, and any other method is a single point on those. This sort of step missed our check against measurements. Against 4 measured apparent activation energies, of silanes with silica's OH and of water with Al–CH₃, with zero-point terms added, r²SCAN+rVV10 was off by 0.27 eV on average (31% of their mean size), and too low in 2. On the same structures the error was 0.26 eV (30%) in HSE06-D3(BJ), 0.28 eV (33%) in rev-vdW-DF2, 0.48 eV (56%) in RPBE. Of 5 differences over 0.3 eV between those cases, r²SCAN+rVV10 had the right sign in 3, and was off by 0.45 eV (55%) on average. One reference was measured in supercritical CO₂, and one is our slope through two measured rates. No barrier of a metal precursor, or on a nitride, was checked. As a rough test of energies, one molecule's ligand exchanges in r²SCAN+rVV10 released this share of a whole cycle's measured heat, which includes the film's condensation: 72% for Al₂O₃. RPBE has no dispersion term, so can put a state that dispersion binds, as it does a large adsorbed molecule, far too high. The methods' agreement is therefore also counted without it."], "members": [{"member": "0", "r²SCAN+rVV10": -0.5, "HSE06-D3(BJ)": -0.67, "rev-vdW-DF2": -0.45, "RPBE": 0.33, "ωB97M-V": -0.59}, {"member": "1", "r²SCAN+rVV10": 0.53, "HSE06-D3(BJ)": 0.5, "rev-vdW-DF2": 0.42, "RPBE": 0.24, "ωB97M-V": 0.48}], "agreement": {"margin": 0.03, "all methods but RPBE": {"on_each_member's_sign": {"agree": 2, "disagree": 0}, "on_each_pair's_order": {"agree": 1, "disagree": 0}}, "all methods": {"on_each_member's_sign": {"agree": 1, "disagree": 1}, "on_each_pair's_order": {"agree": 0, "disagree": 1}}, "HSE06-D3(BJ) against r²SCAN+rVV10": {"on_each_member's_sign": {"agree": 2, "disagree": 0}, "on_each_pair's_order": {"agree": 1, "disagree": 0}, "mean_difference": -0.1, "mean_absolute_difference_as_percent_of_the_mean_size": 19.4, "mean_absolute_difference_in_changes_between_members_as_percent_of_their_mean_size": 13.6}, "rev-vdW-DF2 against r²SCAN+rVV10": {"on_each_member's_sign": {"agree": 2, "disagree": 0}, "on_each_pair's_order": {"agree": 1, "disagree": 0}, "mean_difference": -0.03, "mean_absolute_difference_as_percent_of_the_mean_size": 15.5, "mean_absolute_difference_in_changes_between_members_as_percent_of_their_mean_size": 15.5}, "ωB97M-V against r²SCAN+rVV10": {"on_each_member's_sign": {"agree": 2, "disagree": 0}, "on_each_pair's_order": {"agree": 1, "disagree": 0}, "mean_difference": -0.07, "mean_absolute_difference_as_percent_of_the_mean_size": 13.6, "mean_absolute_difference_in_changes_between_members_as_percent_of_their_mean_size": 3.9}, "RPBE against r²SCAN+rVV10": {"on_each_member's_sign": {"agree": 1, "disagree": 1}, "on_each_pair's_order": {"agree": 0, "disagree": 1}, "mean_difference": 0.27, "mean_absolute_difference_as_percent_of_the_mean_size": 108.7, "mean_absolute_difference_in_changes_between_members_as_percent_of_their_mean_size": 108.7}}}]}